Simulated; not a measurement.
{"formula": "Sr2IrO5", "space_group": "Pnma", "property": "effective masses", "method": {"name": "r²SCAN without spin–orbit coupling or phonons, as the bare bands' conductivity masses, averaged over each edge's carriers at 300 K", "program": "The DFT code and BoltzTraP2 26.3.1", "known_error": "We have no test on magnets or on bands as narrow as its electrons' and holes', whose masses depend strongly on the functional, and whose real carriers often hop as small polarons."}, "notes": ["A carrier's mass is the harmonic mean over directions.", "The distance to the next band is the least at one k-point, among the states within 0.1 eV of the edge.", "Spin–orbit coupling on its heavy atoms can change the masses markedly.", "The moments are held in their order, which a real crystal may have lost at 300 K. Another order, even of nearly the same energy, can halve or double a heavy mass.", "Values are capped at 50 mₑ. A heavier mass is only rough, and the interpolation's noise can make it far too light.", "Coordinates of k are in the reciprocal axes of the conventional cell.", "The remaining notes are on the crystal's structure and ground state.", "With spin–orbit coupling a gap in r²SCAN is usually too narrow, so it needn't be nearer the real one than the gap without.", "The magnetic orders were compared without spin–orbit coupling, which is strong on Ir, and can change which is lowest.", "r²SCAN can choose the wrong magnetic order, or give one to a crystal that really has none."], "caution": "Some of these results are doubtful; see the notes after them.", "structure": {"cell": {"a": 7.161, "b": 5.487, "c": 11.016}, "sites": [["Sr", "4c", 0.0199, 0.25, 0.2136], ["Sr", "4c", 0.3316, 0.25, 0.9184], ["Ir", "4c", 0.3205, 0.25, 0.5614], ["O", "4a", 0, 0, 0], ["O", "4c", 0.2139, 0.25, 0.3971], ["O", "4c", 0.4581, 0.25, 0.7069], ["O", "8d", 0.1623, 0.0014, 0.6127]], "relaxed_in": "r²SCAN", "starting_structure": "a calculated one from the Alexandria database"}, "values": {"electron_mass_mₑ": 3.4, "electron_masses_by_direction_mₑ": {"along b": 1.8, "along a": 3.3, "along c": "over 50"}, "electron_density_of_states_mass_mₑ": 4.2, "effective_density_of_conduction_states_at_300_K_per_cm3": 2.2e+20, "conduction_bottom_at": "zone-boundary point k = (0, 0.5, 0.5)", "distance_to_the_next_conduction_band_of_its_spin_eV": 0.01, "hole_mass_mₑ": 3.2, "hole_masses_by_direction_mₑ": {"along b": 1.3, "along a": 6.8, "along c": 28}, "hole_density_of_states_mass_mₑ": 6.1, "effective_density_of_valence_states_at_300_K_per_cm3": 3.8e+20, "valence_top_at": "zone-boundary point k = (0.5, 0.5, 0)", "distance_to_the_next_valence_band_of_its_spin_eV": 0.0}, "ground_state": {"method": "r²SCAN", "program": "dft", "energy_above_hull_meV_per_atom": 2, "magnetic_order": "antiferromagnetic"}, "notes_on_the_results": {"notes": ["Electrons, whose edge lies at the zone-boundary point k = (0, 0.5, 0.5): 1.78 mₑ along b, 3.26 along a and 180 along c, with a harmonic mean of 3.43. Their density-of-states mass, with all bands and valleys, is 4.23 mₑ. At the edge's own wavevector, the next band of its spin lies 0.28 eV higher. Among the states within 0.1 eV of the edge, that vertical distance falls to about 0.01 eV.", "Two bands of one spin meet at the valence top.", "The gap of these bands, 0.78 eV, is well under HSE06's, 1.96, so their edges may be other states than the real ones, or have other shapes.", "The remaining notes are on the crystal's structure and ground state.", "The ground state's band edges weren't searched for again with spin–orbit coupling, so its gap with that may be too wide.", "Without a U, the gap in r²SCAN of a compound with moments on an open d shell can be several times too narrow."]}, "run_times": {"this_property": ["r²SCAN single point with band energies, 5 runs (32 atoms, 96 k-points, spin-polarised): from 61 s (bands at 36 k-points) to 3.7 min (bands at 320 k-points) on 16 vCPUs (AMD EPYC), summing to 13 min.", "BoltzTraP2, band interpolation and Boltzmann transport (32 atoms, 24 bands, 448 irreducible k-points): 6 s on 4 vCPUs (AMD EPYC).", "Together these used 3.6 vCPU-hours."]}}